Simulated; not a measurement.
{"formula": "KY3F10", "space_group": "Fm-3m", "property": "point defect", "of": {"defect": "Ca on Y's site"}, "method": {"name": "r²SCAN supercell at one k-point, searched from several starting structures in PBEsol, corrected for its size, and set against HSE06's band edges", "program": "VASP 6.6.1, with our DFT code for the band edges and the permittivity, and pydefect 0.10.1 for the correction", "known_error": "Twenty-four acceptors' levels were 0.26 eV from measured ones on average, and mostly too deep; formation energies were 0.5 eV off for Schottky and Frenkel pairs, nearly all in halides, and a like calculation of neutral oxygen vacancies was 0.8 eV off."}, "notes": ["Only the nearest neighbours are listed, so longer bonds may be left out.", "The remaining notes are on the crystal's structure and ground state.", "The gap of a halide in r²SCAN is typically 25 to 35% too narrow, by our tests."], "caution": "Some of these results are doubtful; see the notes after them.", "values": {"stable_charges": null, "transition_levels": null, "formation_energy_with_fermi_level_at_valence_band_top_eV": null, "formation_energy_with_fermi_level_in_mid_gap_eV": null}, "structure": {"cell": {"a": 11.54}, "sites": [["K", "8c", 0.25, 0.25, 0.25], ["Y", "24e", 0.2599, 0, 0], ["F", "32f", 0.3879, 0.3879, 0.3879], ["F", "48h", 0, 0.1659, 0.1659]], "relaxed_in": "r²SCAN", "starting_structure": "a measured one from the Crystallography Open Database"}, "ground_state": {"method": "r²SCAN", "program": "our DFT code", "energy_above_hull_meV_per_atom": 0, "magnetic_order": "none"}, "notes_on_the_results": {"notes": ["Charges from +3 to −1 were calculated, in a supercell of 112 atoms whose images lie 11.5 Å apart. There, at one mean-value k-point, away from Γ, VASP relaxed 19 defect structures with PBEsol, and then, with r²SCAN, the best at each charge that the defect held. A relaxation stops, often at its first step in the second functional, once it is predicted to gain under 4 meV more in the first or 8 meV in the second, and that gain is counted. One that runs out of steps may have up to 50 meV left. The size correction (after Kumagai and Oba) uses a static permittivity of 9.4.", "The band edges are HSE06's, by our DFT code, 9.2 eV apart. Aligned by the mean electrostatic potential, HSE06's valence-band top lies 1.06 eV below r²SCAN's, and its conduction-band bottom 0.46 eV above r²SCAN's, whose gap is 7.64 eV with the supercell's settings. Unless it is said below, a deep level stays put while those edges move, so its depth changes by that edge's shift.", "The defect's levels aren't settled, since at a charge of +1 a run didn't finish or didn't settle.", "The study goes on without counting those runs of the defect, so none of the numbers below is settled. That leaves no calculated state at a charge of +1, though one there may be stable. It may lie far lower, so any formation energy below may be far too high, and any charge beyond those that were calculated is a guess. As the Fermi level rises through the gap, the defect's charge goes from 0 to −1. (0/−1) lies 2.79 eV above the valence-band top and 6.38 eV below the conduction-band bottom: its hole traps itself on a pair of F that were 2.80 Å apart. That comes from the closed shell's own orbital, counted from the band edge, which avoids the self-interaction that spreads such a carrier. This level moves with that edge, so HSE06's shift is no part of its depth. A missing state could only deepen the acceptor level.", "At a charge of −1, it has 8 F at 2.26 to 2.44 Å, where Y had 8 F at 2.20 to 2.35 Å. At a charge of 0 the defect has the trapped hole. It is shared by two F, which close from 2.80 to 1.98 Å and hold 51% and 44% of its orbital.", "Formation energy, not settled: −1.17 eV with the Fermi level in mid-gap (0.62 eV at the valence-band top and −5.76 eV at the conduction-band bottom), under the conditions of growth that favour the defect most, with chemical potentials, counted from the elements at 0 K, of −10.55 eV for Ca and −14.70 eV for Y, in equilibrium with F₂ gas at 1000 K and 1 bar, solid KY₂F₇ from the Materials Project and solid CaF₂ from the Materials Project. Where the energy is below zero, the defect would form until it had moved the Fermi level.", "At a charge of 0 the defect can capture an electron from the conduction-band bottom, which frees 6.38 eV. Its luminescence isn't settled, since its levels aren't, so these numbers are only for information. The atoms then move, by 4.6 amu^½ Å in mass-weighted distance, and give 2.67 eV to phonons, so the emission peaks at 3.71 eV. Of that relaxation, 0.54 eV is the correction for the cell's size, mostly for the ions' polarisation beyond it. The motion and its forces are only those within the cell. By the forces that set off that motion, the phonons' mean energy is 54 meV, and so the Huang–Rhys factor is 49. That makes the band 0.89 eV wide at half its height in the cold, and 1.01 eV at 300 K. The two states' parabolas cross 1.3 eV up, which is the classical barrier to capture without light. Any error in HSE06's gap passes into these energies."]}, "run_times": {"this_property": ["Our DFT code, r²SCAN single point (28 atoms, 3×3×3 k-mesh): 7 s on 4 vCPUs (AMD EPYC).", "Our DFT code, HSE06 single point (28 atoms, 16 k-points): 31 s on 16 vCPUs (AMD EPYC).", "Our DFT code, r²SCAN single point with band energies (28 atoms, 4×4×4 k-mesh, bands at 4 k-points): 10 s on 4 vCPUs (AMD EPYC).", "Our DFT code, r²SCAN DFPT Γ-point phonons, permittivity and Born charges with their ground state (28 atoms, 3×3×3 k-mesh, further k-points of its own for the field's response): 38 s on 16 vCPUs (AMD EPYC).", "pydefect, finite-size charge corrections, 26 runs: 2 to 4 s each on 4 vCPUs, summing to 65 s.", "Its runs, timed or not, include those on the perfect crystal, and any on an element, but not those behind its hull of competing phases."]}}